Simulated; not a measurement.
{"formula": "AlP", "space_group": "P6_3/mmc", "property": "orbital make-up of the electronic states", "method": {"name": "r²SCAN, with Löwdin's projections of the states", "program": "our DFT code", "known_error": "In our tests on 61 crystals, our DFT code and VASP agreed within 0.05 eV on a centre and 1 point on a share nine times in ten, but another choice of orbitals often changes a share by 10 to 60% of itself, and typically moves a centre by 0.1 eV, or by 0.3 for an early metal's d and 0.7 for a metal's p."}, "notes": ["Our DFT code projects the states on free atoms' orbitals, made orthogonal by Löwdin's method, and our own script averages over energy, so counts and shares are approximate.", "A shell's centre is the mean energy of the middle 80% of its filled states, over all its element's atoms, and its marks are the means around their 10% and 90% points. Its count includes its share of the bonds, so a formally empty shell has one too.", "Energies are from the Fermi level, and states are counted down to −17 eV. A shell may have gaps between its marks, so its centre is a mean and needn't be a level. Weight in a distant band can pull a mark far out, and the centre too.", "Densities of states are of both spins, and are converged to about 5%, except beside narrow peaks and in dips. Those at the Fermi level are averaged over about 0.1 eV, so beside a steep edge they take in its tail.", "The rest of the states lies in shells that aren't named, such as most elements' outer s, or in no orbital, as between the atoms."], "structure": {"cell": {"a": 3.598, "c": 5.705}, "sites": [["Al", "2a", 0, 0, 0], ["P", "2c", "1/3", "2/3", 0.25]], "relaxed_in": "r²SCAN", "starting_structure": "a calculated one from the Materials Cloud three-dimensional crystals database, as copied in the data set Massive Atomic Diversity"}, "values": {"filled_shells": {"Al 3p": {"electrons_per_atom": 1.8, "centre_eV": null, "lower_mark_eV": null, "upper_mark_eV": -1.6}, "P 3p": {"electrons_per_atom": 3.9, "centre_eV": -3.19, "lower_mark_eV": -6.6, "upper_mark_eV": -0.8}}, "states_at_the_fermi_level_per_eV_per_atom": 0.096, "mean_states_per_eV_per_atom_in_ranges_from_the_fermi_level": {"−1.5 to 0 eV": 0.43, "−0.3 to 0 eV": 0.17, "0 to 0.3 eV": 0.073, "0 to 1.5 eV": 0.098}, "shares_at_the_fermi_level_percent": {"P 3p": 62, "Al 3p": 12, "the rest": 26}, "states_at_the_fermi_level_per_eV_per_atom_of_its_element": {"Al 3p": 0.023, "P 3p": 0.12}}, "ground_state": {"method": "r²SCAN", "program": "our DFT code", "energy_above_hull_meV_per_atom": 309, "magnetic_order": "none"}, "notes_on_the_results": {"notes": ["Part of Al 3p lies far down, among the s bands, which pull its lower mark down to −11.9 eV, and can pull its centre too, which comes out at −6.24 eV, so neither is given as a value.", "Within 1.5 eV of the Fermi level the density of states, per eV and atom and averaged over about 0.1 eV, is highest (0.57) at −0.85 eV. Within 1.5 eV of the Fermi level it is lowest (0.051) at +0.70 eV.", "The remaining notes are on the crystal's structure and ground state.", "The crystal lies 309 meV per atom above another structure of this formula, a measured one (COD 9008831) in space group F-43m."]}, "run_times": {"this_property": ["Our DFT code, r²SCAN single point with density of states (4 atoms, 726 k-points, 5,292-point k-mesh for the density of states): 6 s on 4 vCPUs (AMD EPYC)."]}}